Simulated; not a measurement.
{"formula": "AcAlTeO6", "space_group": "P-31c", "property": "electric field gradients and quadrupole couplings", "method": {"name": "r²SCAN", "program": "dft", "known_error": "In our tests on 74 crystals, 83 quadrupole couplings of various elements lay typically 10% from the measured ones, and within 25% four times in five, though small ones can be far off."}, "notes": ["The gradients are for atoms at rest. Vzz is the tensor's principal value of largest size. A coupling is the size of eQVzz/h, for the isotope's tabulated quadrupole moment Q (Stone, IAEA, INDC(NDS)-0833, 2021).", "Spin–orbit coupling is left out, which can move the gradients at and beside Te. In our tests it moved some heavy elements' by next to nothing, and Bi's in Bi₂Se₃ by over half.", "We haven't compared a gradient at Ac with measurement, so the known error doesn't cover it.", "The remaining notes are on the crystal's structure and ground state.", "The gap in r²SCAN is typically 20 to 30% too narrow, by our tests."], "values": {"sites": {"Al": {"Vzz_1e21_V_per_m2": 0.23, "asymmetry": 0.0, "Vzz_axis": "along c", "isotope": "27Al", "quadrupole_coupling_size_MHz": 0.801, "highest_NQR_line_MHz": 0.24}, "Ac": {"Vzz_1e21_V_per_m2": -32.2, "asymmetry": 0.0}, "Te": {"Vzz_1e21_V_per_m2": 1.41, "asymmetry": 0.0}, "O": {"Vzz_1e21_V_per_m2": 9.89, "asymmetry": 0.27, "isotope": "17O", "quadrupole_coupling_size_MHz": 6.12, "highest_NQR_line_MHz": 1.81}}}, "structure": {"cell": {"a": 5.098, "c": 10.836}, "sites": [["Al", "2c", "1/3", "2/3", 0.25], ["Ac", "2b", 0, 0, 0], ["Te", "2d", "2/3", "1/3", 0.25], ["O", "12i", 0.0015, 0.3828, 0.1504]], "relaxed_in": "r²SCAN", "starting_structure": "a calculated one from the Alexandria database"}, "ground_state": {"method": "r²SCAN", "program": "dft", "energy_above_hull_meV_per_atom": 0, "magnetic_order": "none"}, "notes_on_the_results": {"notes": ["By Löwdin's projections, Al's p orbital along the axis of Vzz holds 0.43 electrons, and the two across it 0.43 each on average. These counts move charge from anions to cations, so they compare only between sites with like neighbours, and to about 0.03 electron. In our tests an imbalance of under 0.2 electron followed the gradient poorly."]}, "run_times": {"this_property": ["r²SCAN single point with electric field gradients (18 atoms, 256 k-points): 12 s on 4 vCPUs (AMD EPYC).", "r²SCAN single point (18 atoms, 256 k-points): 18 s on 4 vCPUs (AMD EPYC).", "Together these used 2.0 vCPU-minutes."]}}